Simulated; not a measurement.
{"formula": "Ta2O5", "space_group": "C2/c", "property": "a calculation that gave no result", "of": {"calculation": "a search for hops corrected by DFT", "settings": {"ion": "O", "by": "vacancy", "directions": 3}}, "method": {"name": "a search for hops corrected by DFT, for the crystal as relaxed in r²SCAN", "program": "UPET 0.3.1, and the DFT code"}, "notes": ["The remaining notes are on the crystal's structure and ground state.", "In a wide-gap oxide of Ti, V, Nb, Ta, Mo or W, the gap in r²SCAN is typically 0 to 15% below the measured edge of absorption, by our tests."], "structure": {"cell": {"a": 12.82, "b": 4.867, "c": 5.534, "beta": 103.83}, "sites": [["Ta", "8f", 0.1402, 0.2463, 0.2654], ["O", "4e", 0, 0.1031, 0.25], ["O", "8f", 0.1102, 0.4453, 0.9751], ["O", "8f", 0.2049, 0.0706, 0.6275]], "relaxed_in": "r²SCAN", "starting_structure": "a calculated one from the Open Quantum Materials Database"}, "ground_state": {"method": "r²SCAN", "program": "dft", "energy_above_hull_meV_per_atom": 0, "magnetic_order": "none"}, "notes_on_the_results": {"notes": ["No barrier is given for O by vacancies in all three directions, since DFT didn't settle the saddle in 10 steps from the learned potential's structure. The search ran in the learned potential PET-OMat, in a supercell of 84 atoms that repeats every 10.4 Å, with the crystal's lattice held. The vacancy is made by removing O²⁻, against a uniform background charge. As the potential relaxes it, without DFT, the vacancy is lowest at O2. It is 0.57 eV higher at O3 and 0.87 eV higher at O1. Energies are counted from the vacancy's lowest form, and the potential's values, with the same correction for the cell's size, are in brackets. Those come from structures that the potential relaxed and DFT didn't. The vacancy's hops calculated in r²SCAN are one from O2 to O2, of 2.82 Å in the bc plane, with its saddle at 1.47 eV (1.60); one from O2 to O2, of 2.95 Å, at 2.03 eV (1.85). DFT's steps broke off before they had settled the saddle at 2.03 eV, so that energy is only the last step's, and is no result. The potential's own energies, on structures that it relaxed and DFT didn't, give 1.85 eV. DFT has no energy for the saddle that limits the path, and each figure that it has comes from a run that broke down, so it is no result. Within one search, any second potential only recalculates the energies, with no atom moved, and its figures aren't given here."]}, "run_times": {"this_calculation": ["The learned potential PET-MAD, relaxations and nudged elastic bands for a vacancy's hops (83 atoms, at least 10 paths, minima and saddles relaxed again with 251 atoms): 13 min on 16 vCPUs (AMD EPYC).", "The learned potential PET-OMat, relaxations and nudged elastic bands for a vacancy's hops (83 atoms, at least 17 paths, minima and saddles relaxed again with 251 atoms): 21 min on 16 vCPUs (AMD EPYC).", "The learned potential PET-OMat, finite-difference Hessian to precondition DFT's steps, 3 runs (83 atoms): 59 to 60 s each on 4 vCPUs (AMD EPYC), summing to 3.0 min.", "r²SCAN single point, 16 runs (83 atoms, 1 k-point, charged cell): 22 to 69 s each on 4 vCPUs, summing to 12 min.", "Together these used 9.9 vCPU-hours."]}}